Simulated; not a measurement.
{"formula": "Pd2Te", "space_group": "I4/mmm", "property": "Bader charges", "method": {"name": "r²SCAN, with Bader's analysis of the density", "program": "our DFT code", "known_error": "In our tests on over 100 crystals, our DFT code's and VASP's mean charges of an element differed by 0.01 e in the median, and by about 0.3 e at most, in perchlorates, where our DFT code's match a calculation with all the electrons."}, "notes": ["A Bader charge is not an oxidation state: in a salt it's usually smaller, and in an alloy it also counts how the atoms share the space.", "Our own script averages the atoms' charges, and gives any maximum of the density on a bond between two like atoms of a non-metal or metalloid to those atoms.", "Electrons between the atoms, as in an electride, count as an atom's unless the density has a maximum there.", "The values leave out spin–orbit coupling."], "values": {"mean_charges_e": {"Pd": -0.11, "Te": 0.22}, "mean_basin_volumes_Å3": {"Pd": 16.5, "Te": 20.5}}, "structure": {"cell": {"a": 3.617, "c": 8.199}, "sites": [["Pd", "4e", 0, 0, 0.3295], ["Te", "2a", 0, 0, 0]], "relaxed_in": "r²SCAN", "starting_structure": "a calculated one from the Alexandria database"}, "ground_state": {"method": "r²SCAN", "program": "our DFT code", "energy_above_hull_meV_per_atom": 106, "magnetic_order": "none"}, "notes_on_the_results": {"notes": ["The remaining notes are on the crystal's structure and ground state.", "Another structure of this formula, one from Alexandria in space group Pnma, lies 76 meV per atom below the crystal."]}, "run_times": {"this_property": ["Our DFT code, r²SCAN single point with Bader charges (3 atoms, 3,888 k-points): 13 s on 4 vCPUs (AMD EPYC)."]}}